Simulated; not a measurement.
{"formula": "AcSb5O12", "space_group": "R-3m", "property": "spin–orbit splittings at the band edges", "method": {"name": "r²SCAN with spin–orbit coupling", "program": "dft", "known_error": "In our tests on 11 semiconductors with no atom heavier than tellurium, r²SCAN's split-off energies were typically 5% under the measured ones (in Carrier and Wei, arXiv:cond-mat/0403409), while its gaps are usually too narrow, and its spin splittings have had only one test against measurement (Sakano et al., arXiv:1205.3005)."}, "notes": ["The bands, and so the gap, were made self-consistent with spin–orbit coupling, with no atom moved.", "The crystal has an inversion, which with time reversal keeps every level twofold, so no band's spins are split.", "Coordinates of k are in the reciprocal axes of the conventional cell.", "The remaining notes are on the crystal's structure and ground state.", "The gap in r²SCAN is typically 20 to 30% too narrow, by our tests."], "values": {"r²SCAN_gap_without_the_coupling_eV": 3.85, "r²SCAN_gap_with_the_coupling_eV": 3.84, "valence_top_at": "near k = (0.32, 0.35, 0.5)", "conduction_bottom_at": "zone-boundary point k = (0.5, 0, 0.5)", "valence_spin_splitting_meV": 0, "valence_spin_splitting_coefficient_α_eV_Å": 0, "conduction_spin_splitting_meV": 0, "conduction_spin_splitting_coefficient_α_eV_Å": 0}, "structure": {"cell": {"a": 7.331, "c": 16.994}, "sites": [["Ac", "3a", 0, 0, 0], ["Sb", "6c", 0, 0, 0.3428], ["Sb", "9d", 0.5, 0, 0.5], ["O", "18h", 0.125, 0.875, 0.1357], ["O", "18h", 0.1313, 0.8687, 0.7193]], "relaxed_in": "r²SCAN", "starting_structure": "a guess, made by putting other elements into another crystal's structure, and relaxing or resizing it with learned potentials"}, "ground_state": {"method": "r²SCAN", "program": "dft", "energy_above_hull_meV_per_atom": 0, "magnetic_order": "none"}, "notes_on_the_results": {"notes": ["Without the coupling, neither edge is a threefold level that lies clear of the other bands, so no split-off energy is given."]}, "run_times": {"this_property": ["r²SCAN+SOC single point with band energies (18 atoms, 50 k-points, with a search for the band edges over many further k-points): 3.4 min on 16 vCPUs (AMD EPYC)."]}}